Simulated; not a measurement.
{"formula": "BaSrZnWO6", "space_group": "F-43m", "property": "Pockels effect", "method": {"name": "r²SCAN perturbation theory for χ⁽²⁾, the Raman tensors, the Born charges and the vibrations at Γ, in a clamped cell at 0 K and at low optical frequency", "program": "The DFT code, with our own scripts for combining those by Veithen, Gonze and Ghosez's formula", "known_error": "In our tests of χ⁽²⁾, from which the electrons' part follows, on 17 crystals with gaps over 1.5 eV in r²SCAN, a main entry was typically 15% from the one measured with infrared light and at worst 3 times it, in NaNO₂, and small entries were far rougher."}, "notes": ["The electrons' response keeps r²SCAN's own gap, which is about 3.6 eV on its k-mesh, though a mesh can miss the band edges. The electrons' part of r doesn't rest on the vibrations, and is given for its own best directions.", "r²SCAN can make the gap of an oxide of Zn far too narrow and the electrons' response too large, as in our tests it made ZnO's d₃₃ three times what Zu et al. (arXiv:2304.14532) measured.", "The values leave out spin–orbit coupling.", "The remaining notes are on the crystal's structure and ground state.", "In a wide-gap oxide of Ti, V, Nb, Ta, Mo or W, the gap in r²SCAN is typically 0 to 15% below the measured edge of absorption, by our tests."], "caution": "Some of these results are doubtful; see the notes after them.", "structure": {"cell": {"a": 8.039}, "sites": [["Ba", "4a", 0, 0, 0], ["Sr", "4b", 0.5, 0.5, 0.5], ["Zn", "4c", 0.25, 0.25, 0.25], ["W", "4d", 0.75, 0.75, 0.75], ["O", "24g", 0.5111, 0.25, 0.25]], "relaxed_in": "r²SCAN", "starting_structure": "a calculated one from the Materials Project"}, "values": {"largest_r_pm_per_V": null, "largest_n3r_pm_per_V": null, "largest_n3r_over_the_permittivity_along_the_field_pm_per_V": null, "largest_electrons_part_pm_per_V": 0.09, "refractive_index": 2.113}, "ground_state": {"method": "r²SCAN", "program": "dft", "energy_above_hull_meV_per_atom": 13, "magnetic_order": "none"}, "notes_on_the_results": {"notes": ["No r is given. A vibration at Γ is imaginary, at 67i cm⁻¹, so in r²SCAN the crystal would distort, unless zero-point motion or heat holds it. The ions' response is given only at a minimum. That vibration's kinetic energy is 100% O. Moving the atoms along the vibration at 67i cm⁻¹ would lower the space group to I-4, R3 or Cm, or further, depending on how its components are combined."]}, "run_times": {"this_property": ["r²SCAN DFPT Raman tensors and χ⁽²⁾ with their ground state (10 atoms, 3×3×3 k-mesh, 4×4×4 k-mesh for the density and further k-points of its own for the field's response): 20 s on 16 vCPUs (AMD EPYC).", "r²SCAN DFPT Γ-point phonons, permittivity and Born charges with their ground state (10 atoms, 4×4×4 k-mesh, further k-points of its own for the field's response): 41 s on 4 vCPUs (AMD EPYC).", "Together these used 8.1 vCPU-minutes."]}}